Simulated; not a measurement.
{"formula": "Sc6ZnGa5", "space_group": "Cmmm", "property": "plasma frequency and Fermi velocity", "method": {"name": "r²SCAN", "program": "The DFT code and BoltzTraP2 26.3.1", "known_error": "In our tests on 28 metals, its plasma frequencies missed the measured ones by 13% in the median and were mostly too high, most of all in the magnets Fe and FeSn, at 1.7 and 2.6 times the measured."}, "notes": ["BoltzTraP2 interpolated the bands from 2760 irreducible k-points. The sums over the Fermi surface are at 300 K, without spin–orbit coupling. The plasma frequency is Drude's, unscreened. All electrons are taken to have one mean free path λ, which isn't calculated. Correlations that make electrons heavier are left out."], "values": {"plasma_frequency_eV": 3.26, "rms_fermi_velocity_1e5_m_per_s": 4.29, "resistivity_times_mean_free_path_1e-16_ohm_m2": 22.4, "lowest_plasma_frequency_eV": 2.95, "highest_plasma_frequency_eV": 3.4, "resistivity_times_mean_free_path_along_best_axis_1e-16_ohm_m2": 21.1, "resistivity_times_mean_free_path_along_worst_axis_1e-16_ohm_m2": 25.3}, "structure": {"cell": {"a": 4.72, "b": 14.178, "c": 6.65}, "sites": [["Sc", "4k", 0, 0, 0.2509], ["Sc", "8n", 0, 0.3329, 0.2485], ["Zn", "2b", 0.5, 0, 0], ["Ga", "2c", 0.5, 0, 0.5], ["Ga", "4i", 0, 0.1626, 0], ["Ga", "4j", 0, 0.1666, 0.5]], "relaxed_in": "r²SCAN", "starting_structure": "a calculated one from the Alexandria database"}, "ground_state": {"method": "r²SCAN", "program": "dft", "energy_above_hull_meV_per_atom": 35, "magnetic_order": "none"}, "notes_on_the_results": {"notes": ["The plasma frequency is 3.40 eV along c, 3.40 along b and 2.95 along a, with a root mean square of 3.26. On their own k-mesh, these sums have 0.41 states per eV and atom at the Fermi level.", "The resistivity times λ is 21.1 × 10⁻¹⁶ Ω m² along c, 21.3 along b and 25.3 along a, with a harmonic mean of 22.4."]}, "run_times": {"this_property": ["r²SCAN single point with band energies, 10 runs (12 atoms, 192 k-points): from 10 s (bands at 70 k-points) to 43 s (bands at 1,380 k-points) on 16 vCPUs (AMD EPYC), summing to 4.0 min.", "BoltzTraP2, band interpolation and Boltzmann transport, 5 runs (12 atoms, 8 bands): from 4 s (70 irreducible k-points) to 52 s (2,760 irreducible k-points) on 4 vCPUs (AMD EPYC), summing to 81 s.", "Together these used 70 vCPU-minutes."]}}